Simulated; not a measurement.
{"formula": "LiYbW2O8", "space_group": "P2/c", "property": "refractive index and optical absorption", "method": {"name": "r²SCAN by independent particles, moved to HSE06's gap, without excitons, local fields, phonons or spin–orbit coupling", "program": "dft", "known_error": "We have no test on compounds of ytterbium, and in our tests on 54 other crystals with direct gaps over 1.2 eV, it missed the refractive index measured below the gap by 3% on average."}, "notes": ["Spin–orbit coupling, which is left out, splits a partly filled f shell, and may change the gap and this spectrum markedly.", "The onsets share the error of HSE06's gap. We have no test on such magnets, and in our tests on 44 magnetic insulators of 3d metals HSE06 missed the measured gap by 0.7 eV on average.", "Coordinates of k are in the reciprocal axes of the conventional cell.", "The remaining notes are on the crystal's structure and ground state.", "r²SCAN binds trivalent Yb too weakly, by about 0.6 eV for each Yb atom beyond its usual error, and divalent YbCl₂ by 0.4, in our tests against measurement. It also puts Yb's filled 4f levels too high, which narrows the gap of a compound of divalent Yb or closes it.", "Beside the open 4f shell of trivalent Ce, Eu or Yb, the gap in r²SCAN usually opens at the 4f levels, and was 4 to 8 times too narrow in our tests on five oxides.", "With spin–orbit coupling a gap in r²SCAN is usually too narrow, so it needn't be nearer the real one than the gap without.", "r²SCAN can choose the wrong magnetic order, or give one to a crystal that really has none."], "caution": "Some of these results are doubtful; see the notes after them.", "values": {"refractive_index_at_long_wavelengths": 1.94, "electronic_permittivity": 3.76, "refractive_index_at_589_nm": 1.96, "refractive_index_at_589_nm_by_polarisation": {"at 3° from b": 1.92, "nearly perpendicular to the bc plane": 1.95, "at 4° from c": 2.01}, "birefringence_at_long_wavelengths": 0.084, "birefringence_at_589_nm": 0.089, "abbe_number": 54, "onset_of_direct_absorption_at_1_per_μm_eV": 4.68, "onset_above_band_gap_eV": 0.04, "onset_of_direct_absorption_at_10_per_μm_eV": 7.7, "direct_absorption_at_589_nm_per_μm": 0, "efficiency_of_an_ideal_solar_cell_0.5_μm_thick_by_direct_absorption_percent": 0.0}, "structure": {"cell": {"a": 4.964, "b": 5.864, "c": 10.839, "beta": 114.73}, "sites": [["Li", "2e", 0, 0.2306, 0.25], ["Yb", "2f", 0.5, 0.8161, 0.25], ["W", "4g", 0.2654, 0.32, 0.0159], ["O", "4g", 0.1552, 0.3936, 0.5976], ["O", "4g", 0.2267, 0.1262, 0.1336], ["O", "4g", 0.2821, 0.1356, 0.8876], ["O", "4g", 0.3466, 0.4071, 0.3881]], "relaxed_in": "r²SCAN", "starting_structure": "a calculated one from the Materials Project"}, "ground_state": {"method": "r²SCAN", "program": "dft", "energy_above_hull_meV_per_atom": 0, "magnetic_order": "antiferromagnetic", "kind_of_order_is_decided_in_this_method": false}, "notes_on_the_results": {"notes": ["The shift to HSE06's gap, of 3.61 eV, is probably set by d or f levels. It would then be false for the other transitions, and this spectrum far from the real one.", "Every transition is moved up by 3.61 eV, which makes the least direct gap 4.64 eV, as in HSE06. That is also its band gap.", "The transition across r²SCAN's least direct gap, at the zone-boundary point k = (0.5, 0, −0.5), is forbidden or nearly so: its Kane energy 2|p|²/m is under 0.01 eV. No transition at that point up to 3.0 eV higher has a mean Kane energy of 1 eV.", "The polarisations' onsets lie close together: their spread, from where one reaches 1 per μm to where all do, is 0.03 eV.", "Up to 12 eV, the mean ε₂, smoothed by 0.1 eV, has peaks of 0.48 at 5.5 eV and 7.0 at 9.3 eV.", "The shift exceeds the gap that it corrects, so the strength of the absorption near the edge is uncertain. Where that absorption is strong, the index is uncertain too, even at long wavelengths. In a magnet one shift for all transitions is crude, and those within an ion's own shell, which colour many such crystals, are missing. Its magnetic order, with its orbitals, has less symmetry than the given structure, and so adds to any difference between polarisations. Domains, or warmth, would average that part out. If p, d or f levels of W form a band edge, spin–orbit coupling mixes them, which can brighten a weak or forbidden transition, though not one that parity forbids. r²SCAN misplaces the f levels of Yb, so the transitions from or to them are unreliable.", "The remaining notes are on the crystal's structure and ground state.", "The crystal's relaxation moved far from the starting structure.", "The magnetic order is undecided, since the lowest states are too close to rank with confidence.", "A distortion to a lower symmetry strains the crystal by up to 0.6% and shifts atoms by up to 0.03 Å, which is averaged out in the structure that is given."]}, "run_times": {"this_property": ["HSE06 single point with band energies (24 atoms, 30 k-points, bands at 6 k-points, spin-polarised): 22 min on 16 vCPUs (AMD EPYC).", "r²SCAN single point with independent-particle optics (24 atoms, 144 k-points, 96 empty bands, k·p interpolation between the k-points, spin-polarised): 19 min on 16 vCPUs (AMD EPYC).", "r²SCAN single point with independent-particle optics (24 atoms, 144 k-points, 1 k-point for the optics, 61 empty bands, spin-polarised): 3.8 min on 32 vCPUs (AMD EPYC).", "Together these used 13 vCPU-hours."]}}